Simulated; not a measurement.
{"formula": "Mg6RuZn12", "space_group": "R-3", "property": "optical response and colour of a metal", "method": {"name": "r²SCAN", "program": "dft", "known_error": "In our tests on 21 metals, its reflectance near 633 nm missed the measured one by 4 percentage points in the median, but by 19 to 28 in copper, TiN and AuAl₂, and in an earlier test by 38 in VN."}, "notes": ["The spectrum is that of independent particles, without local fields or spin–orbit coupling. The free electrons' damping isn't calculated, but taken as 0.1 eV. The transitions between bands are smeared by 0.1 eV, and their lifetimes, which would smooth peaks and dips, are left out.", "A reflectance is a flat surface's at normal incidence, and the colour is that of its mirror reflection in daylight. They and ε are means over polarisations. The film is free-standing and has that mean ε, and the sunlight is AM1.5G. The sphere is far smaller than the wavelength, and a value for a range is a mean over photon energy.", "The lowest plasmon is taken as the first energy at which ε₁ rises through zero with an ε₂ under 2, or under 5 if that zero is sharp. The strongest peak of energy loss can lie far higher. Over 8 eV ε₁ often grazes zero, so the plasmon can be many eV wide, and another zero could have counted. Its energy hasn't been tested against measurement."], "values": {"unscreened_plasma_energy_of_free_electrons_eV": 4.67, "least_unscreened_plasma_energy_over_polarisations_eV": 4.1, "polarisation_of_plasmon_and_onset": "across c", "lowest_plasmon_eV": 12.61, "interband_onset_eV": null, "reflectance_percent": {"450 nm": 69, "550 nm": 72, "633 nm": 73, "650 nm": 73}, "permittivity_at_633_nm": {"ε1": -18, "ε2": 25}, "interband_ε2": {"0.5 eV": 122, "0.75 eV": 78, "1 eV": 64, "1.25 eV": 51, "1.5 eV": 40, "2 eV": 24, "3 eV": 13, "5 eV": 3.5}, "plasmonic_quality_−ε1/ε2_at_633_nm": 0.75, "colour_CIELAB": {"L*": 88, "a*": -1, "b*": 2, "C*": 2}, "sunlight_absorbed_by_an_opaque_piece_percent": 26, "daylight_through_a_10_nm_film_percent": 17, "width_of_hyperbolic_range_eV": 0.0, "absorption_of_a_small_sphere_in_water_um2_per_um3": {"400 to 700 nm": 11, "700 to 1350 nm": 2.7}, "mean_interband_ε2_from_800_to_2500_nm": 66}, "structure": {"cell": {"a": 9.911, "c": 11.031}, "sites": [["Mg", "18f", 0.0282, 0.4296, 0.7134], ["Ru", "3a", 0, 0, 0], ["Zn", "18f", 0.0458, 0.1744, 0.8125], ["Zn", "18f", 0.053, 0.8696, 0.4037]], "relaxed_in": "r²SCAN", "starting_structure": "a calculated one from the Alexandria database"}, "ground_state": {"method": "r²SCAN", "program": "dft", "energy_above_hull_meV_per_atom": 95, "magnetic_order": "none"}, "notes_on_the_results": {"notes": ["The free electrons' plasma energy is 4.67 eV (4.9 across c and 4.1 along c). The plasmon is given for light polarised across c, where the crystal conducts best. With the transitions between bands, the lowest plasmon lies at 12.61 eV, where that polarisation's ε₁ rises through zero and ε₂, with the free electrons' part, is 0.67.", "For light polarised across c, the ε₂ of the transitions between bands is already over 1 at 0.3 eV, the lowest energy that is looked at, so no onset is given. A clear window, in which it stays under 1 just above the plasmon, is looked for only where the plasmon lies under 5 eV.", "At 633 nm, depending on the polarisation, it reflects 76% across c and 67% along c, a contrast of 8 points by the unrounded values.", "The absorption of a small sphere of it in water has no strong, clear peak between 0.5 and 5 eV, but rises to 100 μm² per μm³ by 5 eV. The sphere's plasmon needs ε₁ near −3.5 and a small ε₂."]}, "run_times": {"this_property": ["r²SCAN single point with independent-particle optics (19 atoms, 196 k-points, 98-point k-mesh for the optics, 210 bands, k·p interpolation between the k-points): 53 s on 16 vCPUs (Intel Xeon)."]}}